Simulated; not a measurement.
{"material": "amorphous Al₅₆Hf₄₄ oxynitride with 45% N", "family": "amorphous high-κ oxides", "design": {"base": "Hf", "second": "Al", "second_percent": 56, "third": null, "third_percent": 0, "fourth": null, "fourth_percent": 0, "nitrogen": 45}, "nominal_atomic_percent": {"Al": 23.29, "Hf": 18.3, "N": 26.28, "O": 32.12}, "method": "One cell of this glass, which learned potentials quenched from the melt and DFT then relaxed. One cell's values scatter about the glass's. Springs kept the hot anions from pairing. So fast a quench leaves more disorder than a real glass has, and the composition may really crystallise or unmix. VASP then calculated the cells in r²SCAN+rVV10 at one k-point, without spin. A learned potential proposes how the ions follow a strain or a field, and directions in which it slides are pinned. That can leave one cell's modulus a fifth too high. The moduli are Voigt's averages, an upper bound. Neighbours are counted within 1.32 times the cation's usual distance to its three nearest anions, and their means are over the cations. The mean bond length averages each kind of bond's median. The formation energy is from the elements' crystals and molecules, with no correction. The electrons' responses are plain r²SCAN's. The spectrum is of independent electrons on a finer mesh, with the empty bands raised by HSE06's shift. Tauc's line is fitted where α is 30,000 to 200,000 per cm, and no gap is given where it ends well below the cells' lowest transitions. The index is at 633 nm, from ε∞ in a finite field, with that spectrum's dispersion.", "check_against_measurements": {"summary": "Against measurements on dense films and bulk glasses of oxides and oxynitrides, this method's mean error, and its root-mean-square error in a change, were: density 1% low and 5% (45 cases); Young's modulus 18% low and 21% (29 cases); index 1% high and 3% (34 cases); dielectric constant κ 3% low and 37% (76 cases); Tauc gap 13% low and 23% (31 cases, and 1 with no value). Over amorphous materials of all sorts, they were 1% high and 2% for 50 bond lengths, and 1% high and 13% for 53 coordination numbers. No formation energy or thermal conductivity was compared.", "properties": {"density": {"bar": "met", "least_change_taken_as_resolved": "12%"}, "Young's modulus": {"bar": "missed, with an error in a change of 21% (23% among films), against a bar of 11% and 64% for predicting no change", "least_change_taken_as_resolved": "26%"}, "refractive index": {"bar": "missed, with an error in a change of 4.1% among films, against a bar of 3.5% and 19% for predicting no change", "least_change_taken_as_resolved": "7%"}, "dielectric constant κ": {"bar": "missed, with an error in a change of 37% (45% among films), against a bar of 15% and 90% for predicting no change", "least_change_taken_as_resolved": "57%"}, "Tauc gap": {"bar": "missed, with an error in a change of 23%, against a bar of 9% and 39% for predicting no change", "least_change_taken_as_resolved": "26%"}, "mean bond length": {"bar": "missed, with an error in a change of 2.7% among films, against a bar of 2% and 22% for predicting no change", "least_change_taken_as_resolved": "4%"}, "mean coordination number": {"bar": "missed, with an error in a change of 13% (15% among films), against a bar of 10% and 69% for predicting no change", "least_change_taken_as_resolved": "17%"}}}, "atoms_in_the_cell": {"Al": 23, "Hf": 19, "N": 27, "O": 32}, "density_g_per_cm3": 6.704, "youngs_modulus_gpa": 177.163, "mean_coordination": 4.881, "mean_bond_length_angstrom": 1.988, "formation_energy_ev_per_atom": -2.515, "static_dielectric_constant": 15.085, "refractive_index": 2.159, "tauc_gap_ev": 3.959, "bulk_modulus_gpa": 156.425, "shear_modulus_gpa": 67.556, "electronic_dielectric_constant": 4.461, "hse06_gap_between_levels_at_gamma_ev": 3.964, "failures": [], "structure_from_the_learned_potential": {"cubic_cell_side_angstrom": 10.681, "positions_angstrom": {"Al": [[5.307, 6.791, 9.259], [1.495, 9.647, 8.725], [2.991, 3.121, 2.63], [8.897, 5.223, 5.204], [5.203, 3.3, 4.69], [0.281, 9.91, 3.035], [7.504, 2.853, 6.745], [2.384, 6.726, 8.924], [1.267, 3.827, 5.198], [0.054, 7.15, 1.383], [5.782, 9.663, 9.55], [7.844, 7.176, 0.148], [1.398, 0.829, 0.972], [7.286, 0.188, 5.741], [9.201, 4.723, 2.187], [9.853, 9.461, 6.209], [10.066, 7.383, 9.134], [3.688, 4.533, 10.603], [6.083, 6.607, 4.69], [9.711, 2.046, 1.223], [1.937, 5.576, 2.475], [4.998, 1.473, 7.346], [3.416, 8.126, 4.058]], "Hf": [[4.592, 1.48, 0.143], [6.11, 9.106, 2.034], [7.017, 1.921, 2.49], [2.948, 8.776, 0.773], [1.811, 0.392, 6.006], [2.483, 3.32, 8.156], [7.216, 4.612, 10.029], [0.262, 4.306, 10.24], [3.926, 5.774, 6.259], [4.386, 9.147, 6.634], [8.587, 7.862, 3.911], [3.714, 0.264, 3.106], [7.552, 1.629, 9.739], [1.087, 6.706, 5.707], [8.991, 9.876, 0.626], [7.476, 7.599, 7.42], [10.054, 1.267, 8.045], [9.518, 1.798, 4.605], [5.748, 5.379, 2.01]], "N": [[0.413, 10.35, 7.388], [6.912, 8.84, 0.164], [9.57, 7.883, 0.15], [5.78, 2.746, 6.298], [5.579, 0.462, 2.324], [5.832, 0.791, 8.989], [10.379, 0.312, 1.659], [0.156, 5.297, 1.459], [7.784, 5.472, 1.123], [2.172, 5.028, 9.555], [3.531, 4.698, 1.815], [9.149, 0.33, 9.537], [2.462, 4.434, 6.39], [5.349, 5.444, 10.63], [9.114, 2.893, 2.778], [3.824, 2.886, 9.64], [5.696, 8.459, 8.152], [4.113, 8.735, 2.466], [7.632, 6.492, 5.686], [3.047, 9.863, 4.902], [8.539, 1.23, 6.656], [4.717, 7.616, 5.356], [6.509, 7.138, 3.006], [10.575, 10.581, 4.706], [3.014, 1.576, 1.599], [2.219, 6.686, 4.1], [7.358, 6.467, 9.13]], "O": [[8.001, 1.026, 0.991], [10.349, 8.224, 2.774], [8.054, 9.364, 2.647], [10.651, 5.058, 5.559], [0.58, 2.836, 8.539], [6.266, 2.717, 0.445], [9.07, 5.86, 3.567], [10.233, 7.9, 5.39], [2.518, 7.116, 7.13], [5.094, 5.097, 4.711], [1.744, 10.272, 10.348], [8.044, 9.251, 5.67], [0.669, 2.228, 5.631], [1.637, 3.917, 3.486], [6.128, 3.608, 3.101], [7.614, 1.028, 4.22], [4.794, 5.713, 7.951], [3.673, 7.541, 9.851], [8.515, 3.573, 5.507], [1.078, 7.948, 9.073], [9.291, 8.307, 7.813], [3.19, 1.636, 7.054], [1.831, 7.221, 1.353], [10.093, 5.649, 9.051], [5.604, 0.027, 6.272], [1.923, 10.013, 2.272], [4.438, 10.036, 10.679], [7.631, 3.249, 8.461], [2.894, 9.845, 7.71], [0.658, 2.44, 0.541], [8.988, 3.249, 10.607], [3.867, 2.304, 4.013]]}}, "structure_relaxed_by_dft": {"cubic_cell_side_angstrom": 10.669, "positions_angstrom": {"Al": [[5.315, 6.798, 9.25], [1.466, 9.62, 8.719], [2.985, 3.117, 2.624], [8.886, 5.208, 5.18], [5.199, 3.303, 4.666], [0.295, 9.89, 3.055], [7.498, 2.861, 6.726], [2.407, 6.738, 8.903], [1.251, 3.824, 5.183], [0.064, 7.135, 1.379], [5.769, 9.662, 9.542], [7.841, 7.184, 0.144], [1.391, 0.811, 0.99], [7.27, 0.176, 5.741], [9.186, 4.718, 2.173], [9.851, 9.401, 6.213], [10.039, 7.331, 9.108], [3.683, 4.546, 10.584], [6.083, 6.605, 4.661], [9.696, 2.03, 1.215], [1.943, 5.574, 2.478], [4.986, 1.467, 7.319], [3.411, 8.118, 4.063]], "Hf": [[4.569, 1.505, 0.12], [6.098, 9.108, 2.019], [7.02, 1.911, 2.492], [2.944, 8.771, 0.786], [1.803, 0.39, 6.022], [2.476, 3.344, 8.12], [7.23, 4.636, 9.983], [0.271, 4.283, 10.236], [3.959, 5.774, 6.243], [4.351, 9.119, 6.656], [8.579, 7.855, 3.896], [3.711, 0.278, 3.128], [7.536, 1.645, 9.74], [1.119, 6.659, 5.731], [8.992, 9.857, 0.641], [7.449, 7.601, 7.379], [10.023, 1.264, 8.036], [9.513, 1.778, 4.585], [5.751, 5.374, 2.003]], "N": [[0.375, 10.32, 7.396], [6.917, 8.841, 0.149], [9.575, 7.867, 0.14], [5.765, 2.763, 6.286], [5.589, 0.457, 2.388], [5.806, 0.801, 8.974], [10.363, 0.319, 1.696], [0.17, 5.28, 1.46], [7.777, 5.47, 1.111], [2.166, 5.039, 9.534], [3.535, 4.692, 1.807], [9.124, 0.331, 9.535], [2.4, 4.521, 6.384], [5.348, 5.441, 10.61], [9.105, 2.884, 2.776], [3.798, 2.903, 9.63], [5.669, 8.455, 8.151], [4.11, 8.708, 2.471], [7.615, 6.459, 5.676], [3.02, 9.845, 4.911], [8.505, 1.228, 6.66], [4.732, 7.614, 5.345], [6.53, 7.145, 2.989], [10.563, 10.545, 4.731], [3.009, 1.568, 1.607], [2.234, 6.663, 4.113], [7.357, 6.498, 9.111]], "O": [[7.992, 1.015, 0.99], [10.336, 8.215, 2.76], [8.049, 9.352, 2.633], [10.627, 5.045, 5.522], [0.596, 2.822, 8.526], [6.242, 2.703, 0.455], [9.05, 5.853, 3.548], [10.243, 7.854, 5.386], [2.59, 7.17, 7.109], [5.079, 5.099, 4.66], [1.722, 10.245, 10.343], [8.031, 9.223, 5.681], [0.674, 2.223, 5.621], [1.634, 3.908, 3.478], [6.12, 3.598, 3.082], [7.621, 1.01, 4.22], [4.809, 5.699, 7.947], [3.682, 7.537, 9.851], [8.509, 3.554, 5.48], [1.063, 7.91, 9.031], [9.282, 8.262, 7.791], [3.184, 1.675, 7.031], [1.84, 7.203, 1.357], [10.032, 5.591, 9.053], [5.583, 0.015, 6.267], [1.929, 10.012, 2.274], [4.456, 10.024, 0.046], [7.632, 3.244, 8.446], [2.862, 9.892, 7.712], [0.657, 2.424, 0.539], [8.969, 3.236, 10.595], [3.849, 2.306, 4.019]]}}, "run_times": ["melt and quench on the learned potential PET-MAD-S 1.6 (with VASP's single points, to correct its pressure), 6 runs (101 atoms): 7,000 to 7,172 s each on 4 vCPUs (AMD EPYC).", "r²SCAN+rVV10 relaxation in VASP, 6 runs (101 atoms): 269 to 416 s each on 16 vCPUs (AMD EPYC, Intel Xeon).", "r²SCAN response to a field in VASP, 4 runs (101 atoms): 732 to 1,768 s each on 16 vCPUs (AMD EPYC, Intel Xeon).", "r²SCAN+rVV10 force constants in VASP, 4 runs (101 atoms): 452 to 774 s each on 16 vCPUs (AMD EPYC, Intel Xeon).", "r²SCAN+rVV10 elastic constants in VASP, 6 runs (101 atoms): 605 to 1,172 s each on 16 vCPUs (AMD EPYC, Intel Xeon).", "HSE06 levels in VASP, 4 runs (101 atoms): 162 to 279 s each on 16 vCPUs (AMD EPYC, Intel Xeon).", "r²SCAN optical spectrum in VASP, 4 runs (101 atoms): 404 to 847 s each on 16 vCPUs (AMD EPYC)."]}